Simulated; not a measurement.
{"formula": "MnNi5Se", "space_group": "P4/mmm", "property": "plasma frequency and Fermi velocity", "method": {"name": "r²SCAN", "program": "The DFT code and BoltzTraP2 26.3.1", "known_error": "In our tests on 28 metals, its plasma frequencies missed the measured ones by 13% in the median and were mostly too high, most of all in the magnets Fe and FeSn, at 1.7 and 2.6 times the measured."}, "notes": ["BoltzTraP2 interpolated the bands from 760 irreducible k-points. The sums over the Fermi surface are at 300 K, without spin–orbit coupling. The plasma frequency is Drude's, unscreened. All electrons are taken to have one mean free path λ, which isn't calculated. Correlations that make electrons heavier are left out.", "These are the figures of the magnetic order that is given, and can change much with that order.", "The remaining notes are on the crystal's structure and ground state.", "r²SCAN can give a metal moments that are too large, or that the real one lacks, and can choose the wrong order."], "values": {"plasma_frequency_eV": 2.22, "rms_fermi_velocity_1e5_m_per_s": 2.34, "resistivity_times_mean_free_path_1e-16_ohm_m2": 27.0, "lowest_plasma_frequency_eV": 1.63, "highest_plasma_frequency_eV": 2.46, "resistivity_times_mean_free_path_along_best_axis_1e-16_ohm_m2": 21.1, "resistivity_times_mean_free_path_along_worst_axis_1e-16_ohm_m2": 62.3}, "structure": {"cell": {"a": 3.582, "c": 6.731}, "sites": [["Mn", "1a", 0, 0, 0], ["Ni", "1c", 0.5, 0.5, 0], ["Ni", "4i", 0, 0.5, 0.2636], ["Se", "1d", 0.5, 0.5, 0.5]], "relaxed_in": "r²SCAN", "starting_structure": "a calculated one from the Alexandria database"}, "ground_state": {"method": "r²SCAN", "program": "dft", "energy_above_hull_meV_per_atom": 147, "magnetic_order": "antiferromagnetic"}, "notes_on_the_results": {"notes": ["The plasma frequency is 2.46 eV in the ab plane and 1.63 along c, with a root mean square of 2.22. On their own k-mesh, these sums have 0.42 states per eV and atom at the Fermi level.", "The resistivity times λ is 21.1 × 10⁻¹⁶ Ω m² in the ab plane and 62.3 along c, with a harmonic mean of 27.0."]}, "run_times": {"this_property": ["r²SCAN single point with band energies, 9 runs (14 atoms, 512 k-points, spin-polarised): from 15 s (bands at 60 k-points) to 82 s (bands at 320 k-points) on 16 vCPUs, summing to 6.2 min.", "BoltzTraP2, band interpolation and Boltzmann transport, 4 runs (14 atoms): from 4 s (20 bands, 60 irreducible k-points) to 9 s (22 bands, 760 irreducible k-points) on 4 vCPUs (Intel Xeon), summing to 22 s.", "Together these used 1.7 vCPU-hours."]}}